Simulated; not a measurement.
{"formula": "CuAm3GeS7", "space_group": "P6_3", "property": "plasma frequency and Fermi velocity", "method": {"name": "r²SCAN", "program": "The DFT code and BoltzTraP2 26.3.1", "known_error": "In our tests on 28 metals, its plasma frequencies missed the measured ones by 13% in the median and were mostly too high, most of all in the magnets Fe and FeSn, at 1.7 and 2.6 times the measured."}, "notes": ["BoltzTraP2 interpolated the bands from 896 irreducible k-points. The sums over the Fermi surface are at 300 K, without spin–orbit coupling. The plasma frequency is Drude's, unscreened. All electrons are taken to have one mean free path λ, which isn't calculated. Correlations that make electrons heavier are left out.", "In reality an actinide's 5f bands are much changed by spin–orbit coupling and by correlation, which are left out, so these figures are only a rough guide wherever those bands reach the Fermi level.", "These are the figures of the magnetic order that is given, and can change much with that order.", "The remaining notes are on the crystal's structure and ground state.", "Nearly all the compounds of Am from which the hull is built are copies of like elements' compounds, so a missing competing phase is likelier than usual.", "A partly filled 5f shell has several states in r²SCAN, and a calculation can end in one that is up to 0.1 eV per atom above the lowest, with another gap and another ranking of the magnetic orders. In our tests against measurement, r²SCAN bound trivalent americium too weakly, by about 0.8 eV for each Am atom, and tetravalent by 0.4. So it can make americium divalent where it really isn't.", "The ground state's moments on americium are the spins alone, without the orbital moments that spin–orbit coupling brings. In trivalent americium, the usual kind, the orbital moment cancels the spin, so americium may really have no moment.", "r²SCAN puts the filled 5f levels of americium too high and the empty ones too low, which can close a gap, and then makes its magnetic order unreliable.", "r²SCAN can give a metal moments that are too large, or that the real one lacks, and can choose the wrong order."], "caution": "The crystal's structure or ground state is in some doubt; see the notes after the results.", "values": {"plasma_frequency_eV": 0.27, "rms_fermi_velocity_1e5_m_per_s": 0.46, "resistivity_times_mean_free_path_1e-16_ohm_m2": 372, "lowest_plasma_frequency_eV": 0.2, "highest_plasma_frequency_eV": 0.37, "resistivity_times_mean_free_path_along_best_axis_1e-16_ohm_m2": 219, "resistivity_times_mean_free_path_along_worst_axis_1e-16_ohm_m2": 571, "spin_polarisation_of_current_percent": 100}, "structure": {"cell": {"a": 10.091, "c": 5.845}, "sites": [["Cu", "2a", 0, 0, 0], ["Am", "6c", 0.1245, 0.3557, 0.4732], ["Ge", "2b", "1/3", "2/3", 0.891], ["S", "2b", "1/3", "2/3", 0.2637], ["S", "6c", 0.0881, 0.2499, 0.9903], ["S", "6c", 0.1038, 0.5848, 0.7364]], "relaxed_in": "r²SCAN", "starting_structure": "a guess, made by putting other elements into another crystal's structure, with its cell estimated from like compounds, by learned potentials and a fit to DFT's volumes"}, "ground_state": {"method": "r²SCAN", "program": "dft", "energy_above_hull_meV_per_atom": 0, "magnetic_order": "ferromagnetic"}, "notes_on_the_results": {"notes": ["The plasma frequency is 0.20 eV in the ab plane and 0.37 along c, with a root mean square of 0.27.", "The resistivity times λ is 571 × 10⁻¹⁶ Ω m² in the ab plane and 219 along c, with a harmonic mean of 372.", "The mean plasma frequency is 0.27 eV for the majority spin and 0.00 eV for the minority spin, which add in squares. In these sums the two spins have 0.29 and 0.00 states per eV and atom. With one relaxation time, the current's spin polarisation is 100%, in favour of the majority spin.", "The remaining notes are on the crystal's structure and ground state.", "Spin–orbit coupling takes the ground state's density of states at the Fermi level from 0.42 to 0.59 per eV per atom. So large a change may come from a sharp peak, and is then unreliable."]}, "run_times": {"this_property": ["r²SCAN single point with band energies, 17 runs (24 atoms, 324 k-points, spin-polarised): from 7.2 min (bands at 160 k-points) to 20 min (bands at 224 k-points) on 16 vCPUs, summing to 3.7 h.", "BoltzTraP2, band interpolation and Boltzmann transport, 5 runs (24 atoms): from 4 s (20 bands, 54 irreducible k-points) to 16 s (21 bands, 896 irreducible k-points) on 4 vCPUs, summing to 33 s.", "Together these used 60 vCPU-hours."]}}